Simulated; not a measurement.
{"formula": "YNi2P2", "space_group": "I4/mmm", "property": "phonon-limited electrical resistivity", "method": {"name": "Harmonic phonons and their coupling to the electrons by linear response in r²SCAN, without spin–orbit coupling, and then the Boltzmann equation, whose result our own script scales to the converged plasma energy", "program": "dft", "known_error": "In our tests it gave 0.35 to 1.6 times the measured resistivities of 37 compounds, and typically 0.85 times."}, "notes": ["The mesh of phonons stands for a supercell 12 Å wide. The electrons' smearing of 0.4 eV, with which the phonons were calculated, can hide a weak charge-density wave. For the sums over the Fermi surface, the phonons and their coupling were interpolated onto a much denser mesh.", "The resistivity that is given without an axis is the inverse of the conductivity's mean over directions, the mean free path is a mean too, and the plasma energy a root mean square.", "In our tests on 20 superconductors, λ in r²SCAN was typically 1.5 times the value inferred from experiment."], "caution": "Some of these results are doubtful; see the notes after them.", "values": {"resistivity_300K_microohm_cm": 18, "resistivity_by_axis_300K_microohm_cm": {"a": 21, "c": 14}, "resistivity_rise_300K_percent_per_K": 0.38, "resistivity_77K_microohm_cm": 2.3, "resistivity_of_8nm_wire_along_best_of_three_axes_300K_microohm_cm": 26, "current_weighted_mean_free_path_300K_nm": 9.6, "drude_lifetime_300K_fs": 15, "electronic_thermal_conductivity_by_wiedemann_franz_300K_W_per_m_K": 41, "plasma_energy_eV": 4.2, "plasma_energy_by_axis_eV": {"a": 4.0, "c": 4.6}, "root_mean_square_fermi_speed_1e6_m_per_s": 0.54, "states_of_both_spins_at_fermi_level_per_eV_per_atom": 0.32, "electron_phonon_coupling_lambda": 0.28, "transport_electron_phonon_coupling": 0.31, "phonon_energy_below_which_half_of_the_transport_coupling_lies_meV": 19, "phonon_energy_below_which_half_of_the_resistivity_at_77K_lies_meV": 17}, "structure": {"cell": {"a": 3.864, "c": 9.327}, "sites": [["Y", "2a", 0, 0, 0], ["Ni", "4d", 0, 0.5, 0.25], ["P", "4e", 0, 0, 0.3757]], "relaxed_in": "r²SCAN", "starting_structure": "a calculated one from the Materials Project"}, "ground_state": {"method": "r²SCAN", "program": "dft", "energy_above_hull_meV_per_atom": 0, "magnetic_order": "none"}, "notes_on_the_results": {"notes": ["In μΩ cm, the resistivity is 1207 times the transport coupling, λ_tr, over the square of the plasma energy in eV, times 0.93 for how fully 300 K excites the phonons, and times 0.91 for the rest: the current favours the states that scatter least, and the bands change within kT of the Fermi level. The rise with temperature and the value at 77 K are by Ziman's formula, which at 77 K lay 10 to 80% above the full Boltzmann equation in our tests.", "The wire is a square one along c, the best of three directions at right angles, whose walls scatter every electron diffusely. Wires in other directions may differ: in our two tests on cubic metals, they gave up to 7% more in NiAl, and about twice as much in ReO₃.", "The mean free path isn't scaled to the converged plasma energy, and its convergence with the mesh for the Fermi surface wasn't checked. With an eighth of the points on the mesh for the Fermi surface, the resistivity comes out within 1%, and the wire's differs by 1%. The full mesh's density of states is within 3% of the converged one. The phonons' own mesh wasn't refined. The phonons were calculated directly at none of the wavevectors that would double the primitive cell, so an instability there could be missed."]}, "run_times": {"this_property": ["r²SCAN single point, 2 runs (5 atoms): 4 s (147 k-points) and 10 s (1,600 k-points) on 4 vCPUs (AMD EPYC).", "r²SCAN relaxation (5 atoms, 512 k-points, 3 steps): 8 s on 4 vCPUs (AMD EPYC).", "r²SCAN DFPT electron–phonon coupling with its ground state, Boltzmann resistivity and Eliashberg equations (5 atoms, 9×9×9 k-mesh, 3×3×3 q-mesh, 22×22×22 fine k- and q-mesh): 6.3 min on 60 vCPUs (AMD EPYC).", "Together these used 6.3 vCPU-hours."]}}